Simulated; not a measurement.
{"formula": "LuNiSb", "space_group": "F-43m", "property": "elastic stiffness", "method": {"name": "r²SCAN, from the stresses under strains of about 1% with the atoms relaxed, at 0 K", "program": "dft", "known_error": "In our tests of r²SCAN on semiconductors and insulators without moments, the bulk modulus was typically 6% from the measured one (167 crystals), and the shear modulus 4%, mostly too high (57)."}, "notes": ["The constants are the independent ones, in Voigt's notation.", "The first three moduli are a polycrystal's, as Hill's means of Reuss's and Voigt's bounds, and they give the sound speeds and the Debye temperature. The hydrostatic bulk modulus is a single crystal's, in the limit of zero pressure. The minimum conductivity is Cahill's estimate of what vibrations alone would carry in the same solid fully disordered, at high temperature, and isn't the crystal's.", "An elastically stable crystal can still have unstable vibrations.", "The values leave out spin–orbit coupling."], "caution": "The crystal's structure or ground state is in some doubt; see the notes after the results.", "structure": {"cell": {"a": 6.225}, "sites": [["Lu", "4a", 0, 0, 0], ["Ni", "4c", 0.25, 0.25, 0.25], ["Sb", "4b", 0.5, 0.5, 0.5]], "relaxed_in": "r²SCAN", "starting_structure": "a measured one from the Crystallography Open Database"}, "values": {"bulk_modulus_GPa": 106, "shear_modulus_GPa": 68.7, "young_modulus_GPa": 169, "poisson_ratio": 0.23, "elastically_stable": true, "elastic_constants_GPa": {"C11": 212, "C12": 52.4, "C44": 62.1}, "density_g_per_cm3": 9.79, "hydrostatic_bulk_modulus_GPa": 106, "bulk_modulus_bounds_GPa": [106, 106], "shear_modulus_bounds_GPa": [68.1, 69.2], "universal_anisotropy_index": 0.08, "bulk_over_shear_modulus": 1.54, "young_moduli_along_x_y_z_GPa": [191, 191, 191], "linear_compressibilities_along_x_y_z_per_TPa": [3.16, 3.16, 3.16], "longitudinal_sound_speed_km_per_s": 4.49, "transverse_sound_speed_km_per_s": 2.65, "mean_sound_speed_km_per_s": 2.93, "debye_temperature_K": 321, "minimum_lattice_thermal_conductivity_W_per_m_K": 0.74}, "measured": ["Measured: longitudinal speed of sound 4.5 km/s (polycrystal, 295 K, ultrasonic pulse measurement).", "Measured: transverse speed of sound 2.585 km/s (polycrystal, 295 K, ultrasonic pulse measurement)."], "ground_state": {"method": "r²SCAN", "program": "dft", "energy_above_hull_meV_per_atom": 0, "magnetic_order": "none"}, "notes_on_the_results": {"notes": ["The remaining notes are on the crystal's structure and ground state.", "Without spin–orbit coupling, a narrow gap in r²SCAN of a compound of Sb, Te, Hg or Tl can be too wide as well as too narrow."]}, "run_times": {"this_property": ["r²SCAN relaxation in a fixed cell for the elastic constants, 2 runs (3 atoms, 17×17×17 k-mesh, 5 steps): 3.1 to 6.8 min each on 4 vCPUs."]}}